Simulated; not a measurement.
{"material": "amorphous SiO₂/largely crystalline HfO₂ with an oxide layer of 50% Be and 50% P", "family": "dipole layers between amorphous silica and largely crystalline hafnia", "design": {"dopant": "Be", "codopant": "P", "share": 50}, "added_cations_1e14_per_cm2": {"Be": 3.63, "P": 3.63}, "method": "Learned potentials made this structure. NEP89 quenched the two films, and PET-MAD relaxed them, and then, with every mass set to 25 u, melted the middle of the stack at 5000 K, held it at 3200 K for 4.5 ps, cooled it to 1400 K in 9 ps and then to 100 K, and relaxed it. r²SCAN at 500 eV (PAW, Γ point, dipole correction) then relaxed it for up to 12 steps, towards 0.12 eV/Å. Atoms tagged 0 stayed where the potentials put them, and those tagged 2 moved as one body. The undoped stacks' and crystalline oxides' values were calculated beforehand in the DFT code, with the same PAW files. A threshold shift is the vacuum step of a blank, which is the same stack with a layer of HfO₂, less this stack's. In trials with P alone, no chain of bonds joined the silica to the hafnia in 3 of 16 cells. The shift of such a cell is that of two separate faces with the oxide between them, and not of a bonded gate stack.", "check_against_measurements": "This method missed its check: for six elements, differences between mean shifts were 0.32 V off, where 0.25 was allowed and predicting no change gives 0.44. That supports a large change's direction, and not its size. The other quantities are unchecked. No measured shift was compared for Be. No measured shift was compared for P.", "limits": "There is no silicon channel, gate metal or fixed charge, and the layer was put at the interface by hand. The potentials have no explicit long-range electrostatics. PET-MAD's energies favour large dipoles more than r²SCAN's do, so it probably exaggerates differences between layers. The slab's free faces can set its gap. The melt's height is fixed by an assumed volume for each oxide, which the added thickness mostly repeats.", "note": "This is one small glass. Its step scatters from glass to glass by 0.6 to 1.2 V, depending on the layer, so only the mean of many is a prediction. A state's shares are as the DFT code divides it among the atoms, and another division would give other shares.", "zero_of_the_shifts": "The blank only adds HfO₂ to HfO₂, which should shift nothing, yet its vacuum step lies 0.26 ± 0.05 V from that of the stack with no layer, for an unknown cause. So the zero of these shifts is unsure by about that much, and those from the blank were mostly more negative than the measured ones. This layer's mean shift is negative from the blank and positive from the stack with no layer, so the calculation doesn't show which way it moves a threshold.", "threshold_shift_of_all_cells_V": {"mean": -0.254, "standard_error": 0.106, "cells": 126, "mean_from_the_stack_with_no_layer": 0.026}, "r2SCAN": {"vacuum_step_hafnia_less_silica_eV": -0.681, "slab_gap_eV": 4.074, "highest_filled_state_shares": {"O": 0.95, "Si": 0.01, "Hf": 0.04, "P": 0.0, "Be": 0.0}, "lowest_empty_state_shares": {"O": 0.39, "Si": 0.0, "Hf": 0.6, "P": 0.0, "Be": 0.0}, "threshold_shift_V": -1.322, "largest_force_left_eV_per_angstrom": 0.251, "dopants": {"Be": {"effective_coordination_number": 3.16, "oxygen_bond_angstrom": 1.568, "share_of_its_oxygens_on_Si": 0.31, "share_of_its_oxygens_on_Hf": 0.62}, "P": {"effective_coordination_number": 3.9, "oxygen_bond_angstrom": 1.525, "share_of_its_oxygens_on_Si": 0.33, "share_of_its_oxygens_on_Hf": 0.27}}, "Si_O_Si_bridges": 41, "oxygens_on_one_Si": 14, "O_O_bonds": 0}, "structure_from_the_learned_potentials": {"cell_angstrom": [10.5, 10.5, 30.0], "elements": "O O Si O Si Si Si O O O O Si O O O O O O O Si O Si O Si O Si Si O O Si O Si O O O O O Si O O Si O Si Si O O Si O O O O Si Si O O O Si O Si O O O O O O O O Si O Si Si O Hf O O Hf O Hf O O Hf O Hf O O O O O Hf Hf O O Hf O O O O Hf O O Hf O O O O O O O Hf Hf O O O O Hf O Hf O Hf Hf O O Hf Hf Hf O O Hf O O Hf O Hf O O O O Hf O Hf O O O O O O P O O O O O Be O P O Be Be O O P Be O P O O", "tags": "0111000110110110100101010110110110111100010001011111101100011000100111012211111112222121122112112121121111221221212222211222112122222111221121211111111111111111111111", "positions_angstrom": [[1.367, 3.552, 9.426], [1.107, 4.354, 11.724], [6.896, 4.886, 9.978], [4.56, 4.486, 12.809], [2.68, 0.043, 7.631], [1.785, 3.06, 7.93], [7.221, 2.867, 6.315], [4.711, 9.9, 13.509], [8.803, 8.801, 11.3], [1.906, 1.447, 7.863], [6.513, 10.365, 11.743], [6.966, 7.132, 14.896], [5.672, 4.278, 9.018], [4.074, 6.682, 20.53], [8.419, 6.644, 14.556], [3.459, 10.0, 8.977], [2.655, 3.041, 13.778], [0.466, 3.497, 7.005], [2.461, 7.602, 8.957], [9.832, 0.667, 15.194], [6.526, 1.433, 5.914], [2.308, 8.064, 12.353], [8.234, 2.994, 7.667], [7.861, 10.082, 10.874], [9.153, 5.465, 6.937], [5.93, 5.337, 12.76], [9.908, 1.467, 12.244], [6.089, 9.77, 7.148], [8.869, 0.813, 11.169], [5.802, 0.513, 13.033], [8.081, 5.749, 9.256], [10.37, 8.517, 11.016], [0.765, 1.766, 11.401], [5.876, 3.805, 6.528], [8.736, 9.95, 15.394], [0.05, 6.903, 10.78], [6.171, 5.756, 11.181], [1.613, 3.054, 10.932], [10.291, 7.312, 8.25], [7.688, 7.738, 7.725], [4.943, 3.433, 7.839], [0.939, 8.925, 12.168], [8.811, 6.591, 8.058], [9.366, 3.856, 6.785], [3.839, 0.305, 6.483], [3.444, 8.298, 11.168], [5.399, 0.698, 6.88], [3.183, 2.813, 11.233], [9.519, 5.408, 12.523], [7.173, 4.398, 13.238], [1.564, 0.267, 18.355], [0.469, 5.805, 11.883], [8.467, 4.137, 12.32], [5.242, 8.067, 8.938], [7.853, 3.85, 10.825], [1.752, 6.534, 12.625], [3.756, 8.474, 9.509], [8.5, 3.417, 5.395], [6.584, 8.789, 8.315], [5.015, 1.892, 12.826], [0.483, 6.983, 15.161], [1.533, 9.385, 7.335], [3.312, 3.668, 7.628], [7.314, 9.8, 9.364], [6.788, 8.755, 14.607], [0.505, 9.265, 9.727], [5.182, 1.82, 8.07], [1.612, 0.618, 19.945], [6.894, 0.67, 14.227], [3.866, 3.036, 12.697], [1.046, 8.33, 8.513], [2.867, 0.323, 14.865], [8.433, 9.647, 23.07], [4.935, 0.582, 24.597], [8.318, 1.727, 20.844], [10.026, 3.254, 20.284], [1.51, 9.706, 20.831], [5.024, 0.48, 19.191], [8.628, 7.131, 19.824], [4.839, 4.112, 20.909], [9.474, 3.46, 17.099], [10.18, 5.514, 22.789], [1.428, 4.395, 23.074], [3.183, 0.259, 22.786], [3.181, 5.506, 22.779], [8.303, 4.256, 20.905], [10.183, 0.264, 22.778], [3.305, 5.112, 15.832], [1.68, 4.18, 15.061], [6.682, 6.982, 24.171], [1.43, 0.581, 24.599], [2.842, 8.472, 13.838], [3.15, 8.333, 20.333], [1.428, 3.023, 24.548], [7.83, 4.417, 17.599], [1.42, 7.246, 20.06], [4.927, 3.024, 24.552], [7.737, 6.309, 18.022], [3.18, 2.98, 22.592], [6.546, 10.37, 16.613], [8.342, 0.482, 19.326], [8.429, 5.834, 24.605], [5.221, 1.559, 20.985], [3.066, 1.267, 20.158], [6.628, 1.751, 18.89], [4.069, 1.304, 17.605], [10.181, 8.237, 22.592], [6.681, 8.236, 22.588], [6.704, 2.942, 20.517], [10.182, 6.984, 24.177], [4.932, 5.833, 24.594], [0.483, 1.534, 20.482], [10.183, 2.988, 22.591], [6.253, 6.786, 19.201], [3.182, 6.979, 24.167], [3.182, 8.232, 22.583], [10.183, 1.731, 24.172], [6.683, 0.263, 22.781], [6.682, 1.729, 24.176], [2.401, 1.129, 16.698], [10.442, 4.248, 18.648], [8.433, 0.581, 24.598], [1.432, 9.646, 23.07], [3.182, 1.729, 24.176], [10.167, 8.229, 20.304], [4.928, 9.346, 20.95], [8.431, 8.276, 24.544], [3.165, 5.014, 20.325], [4.931, 8.274, 24.541], [8.434, 3.023, 24.546], [4.931, 4.391, 23.073], [6.682, 5.51, 22.782], [8.432, 4.398, 23.076], [1.529, 2.88, 16.447], [8.483, 9.453, 20.969], [1.416, 4.274, 20.983], [1.434, 8.274, 24.542], [4.933, 9.645, 23.07], [3.856, 9.227, 18.622], [6.752, 8.208, 20.434], [1.434, 5.833, 24.6], [9.284, 2.848, 12.77], [6.677, 2.984, 22.595], [9.353, 1.977, 18.44], [9.866, 9.571, 18.774], [9.227, 2.052, 15.645], [3.048, 5.716, 17.215], [3.259, 4.704, 18.328], [10.215, 0.625, 13.59], [4.168, 8.971, 15.851], [1.47, 5.952, 17.184], [6.673, 6.926, 16.458], [0.439, 9.817, 17.618], [10.232, 4.582, 15.274], [3.652, 9.561, 14.577], [9.656, 6.878, 17.279], [4.02, 8.47, 17.309], [9.717, 6.007, 14.831], [3.788, 6.971, 17.464], [5.853, 6.549, 13.819], [7.192, 10.06, 15.34], [3.777, 1.934, 21.36], [1.16, 8.421, 17.173], [0.513, 7.161, 16.676], [6.705, 9.704, 19.129], [0.504, 0.171, 16.192]]}, "structure_after_r2SCAN": {"cell_angstrom": [10.5, 10.5, 30.0], "elements": "O O Si O Si Si Si O O O O Si O O O O O O O Si O Si O Si O Si Si O O Si O Si O O O O O Si O O Si O Si Si O O Si O O O O Si Si O O O Si O Si O O O O O O O O Si O Si Si O Hf O O Hf O Hf O O Hf O Hf O O O O O Hf Hf O O Hf O O O O Hf O O Hf O O O O O O O Hf Hf O O O O Hf O Hf O Hf Hf O O Hf Hf Hf O O Hf O O Hf O Hf O O O O Hf O Hf O O O O O O P O O O O O Be O P O Be Be O O P Be O P O O", "tags": "0111000110110110100101010110110110111100010001011111101100011000100111012211111112222121122112112121121111221221212222211222112122222111221121211111111111111111111111", "positions_angstrom": [[1.367, 3.552, 9.426], [1.356, 4.406, 11.755], [6.901, 4.873, 9.962], [4.709, 4.613, 12.848], [2.68, 0.043, 7.631], [1.785, 3.06, 7.93], [7.221, 2.867, 6.315], [4.962, 9.953, 13.416], [8.832, 8.706, 11.242], [1.906, 1.447, 7.863], [6.77, 10.518, 11.746], [7.421, 7.322, 14.715], [5.672, 4.278, 9.018], [4.515, 7.016, 20.421], [8.854, 6.884, 14.212], [3.459, 10.0, 8.977], [2.894, 3.063, 13.743], [0.466, 3.497, 7.005], [2.461, 7.602, 8.957], [10.096, 0.871, 15.108], [6.526, 1.433, 5.914], [2.34, 8.1, 12.365], [8.234, 2.994, 7.667], [8.007, 10.062, 10.816], [9.153, 5.465, 6.937], [6.121, 5.418, 12.762], [10.072, 1.396, 12.143], [6.089, 9.77, 7.148], [9.176, 0.676, 10.98], [6.008, 0.638, 13.007], [8.081, 5.749, 9.256], [10.422, 8.489, 11.02], [0.984, 1.788, 11.432], [5.876, 3.805, 6.528], [8.86, 10.403, 15.638], [0.232, 6.905, 10.751], [6.267, 5.795, 11.165], [1.775, 3.096, 10.927], [10.291, 7.312, 8.25], [7.688, 7.738, 7.725], [4.943, 3.433, 7.839], [0.968, 8.945, 12.169], [8.811, 6.591, 8.058], [9.366, 3.856, 6.785], [3.839, 0.305, 6.483], [3.456, 8.291, 11.151], [5.399, 0.698, 6.88], [3.372, 2.924, 11.161], [9.564, 5.284, 12.21], [7.31, 4.393, 13.188], [1.932, 0.534, 18.228], [0.56, 5.782, 11.864], [8.517, 4.041, 12.181], [5.242, 8.067, 8.938], [7.784, 3.745, 10.738], [1.76, 6.58, 12.726], [3.756, 8.474, 9.509], [8.5, 3.417, 5.395], [6.584, 8.789, 8.315], [5.222, 2.002, 12.725], [0.749, 7.475, 15.189], [1.533, 9.385, 7.335], [3.312, 3.668, 7.628], [7.314, 9.8, 9.364], [7.237, 8.958, 14.471], [0.505, 9.265, 9.727], [5.182, 1.82, 8.07], [1.919, 0.91, 19.81], [7.042, 0.873, 14.243], [4.065, 3.135, 12.635], [1.046, 8.33, 8.513], [3.213, 0.419, 14.84], [8.823, 9.941, 22.968], [5.325, 0.876, 24.495], [8.728, 2.125, 20.647], [10.443, 3.609, 20.313], [1.875, 10.013, 20.719], [5.411, 0.773, 19.032], [9.004, 7.39, 19.802], [5.216, 4.449, 20.806], [9.846, 3.623, 16.95], [10.57, 5.809, 22.686], [1.818, 4.69, 22.972], [3.573, 0.553, 22.684], [3.571, 5.8, 22.677], [8.688, 4.598, 20.805], [10.573, 0.558, 22.676], [3.69, 5.297, 15.764], [2.053, 4.4, 14.945], [7.073, 7.276, 24.068], [1.821, 0.875, 24.496], [2.989, 8.617, 13.749], [3.554, 8.644, 20.226], [1.818, 3.317, 24.446], [8.236, 4.636, 17.545], [1.84, 7.486, 20.049], [5.318, 3.318, 24.45], [8.167, 6.53, 17.97], [3.57, 3.274, 22.49], [6.489, 10.359, 16.5], [8.776, 0.765, 19.209], [8.82, 6.128, 24.502], [5.56, 1.874, 20.828], [3.324, 1.623, 20.083], [6.979, 2.048, 18.76], [4.356, 1.606, 17.5], [10.571, 8.531, 22.489], [7.072, 8.53, 22.485], [7.064, 3.242, 20.387], [10.572, 7.279, 24.074], [5.322, 6.127, 24.491], [0.637, 1.738, 20.159], [10.573, 3.282, 22.488], [6.655, 7.127, 19.041], [3.573, 7.273, 24.065], [3.572, 8.526, 22.481], [10.573, 2.025, 24.07], [7.074, 0.557, 22.678], [7.073, 2.023, 24.074], [2.71, 1.392, 16.579], [10.812, 4.318, 18.536], [8.823, 0.875, 24.496], [1.822, 9.94, 22.967], [3.572, 2.023, 24.074], [10.554, 8.48, 20.231], [5.313, 9.665, 20.837], [8.821, 8.57, 24.442], [3.549, 5.374, 20.259], [5.321, 8.568, 24.439], [8.824, 3.317, 24.444], [5.321, 4.685, 22.971], [7.073, 5.804, 22.68], [8.822, 4.692, 22.974], [1.821, 3.156, 16.371], [8.885, 9.745, 20.877], [1.786, 4.559, 20.89], [1.824, 8.569, 24.44], [5.323, 9.939, 22.968], [4.272, 9.478, 18.487], [7.14, 8.516, 20.316], [1.824, 6.128, 24.498], [9.297, 2.723, 12.574], [7.067, 3.278, 22.493], [9.583, 1.962, 17.896], [10.25, 9.791, 18.684], [9.784, 2.407, 15.276], [3.43, 5.915, 17.141], [3.571, 4.915, 18.278], [10.287, 0.541, 13.496], [4.424, 8.906, 15.686], [1.863, 6.211, 17.052], [7.257, 7.097, 16.289], [0.81, 10.073, 17.533], [10.675, 4.979, 15.064], [3.901, 9.62, 14.492], [10.095, 7.127, 17.353], [4.425, 8.645, 17.214], [10.144, 6.412, 14.782], [4.2, 7.141, 17.447], [6.219, 6.681, 13.758], [7.36, 10.251, 15.33], [4.127, 2.258, 21.229], [1.612, 8.682, 17.234], [0.914, 7.469, 16.694], [7.125, 10.02, 19.02], [0.799, 0.354, 16.065]]}, "run_times": ["melt and quench of 2 cells with the learned potential PET-MAD, 64 runs (166 atoms): 2,256 to 5,092 s each on 4 vCPUs (AMD EPYC, Intel Xeon).", "r²SCAN relaxation, 126 runs (166 atoms): 120 to 810 s each on 16 vCPUs (AMD EPYC, Intel Xeon).", "HSE06 single point, 4 runs (166 atoms): 592 to 668 s each on 16 vCPUs (AMD EPYC, Intel Xeon)."]}